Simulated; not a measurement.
{"film": "amorphous In–Zn oxide (In:Zn = 1:2)", "defect": "an oxygen vacancy", "method": "Plane-wave PAW DFT in VASP 6.6.1, with the potentials In_d, Ga_d_GW, Zn, O and H, at 450 eV, in a periodic amorphous cell of about 72 metal atoms, made self-consistent at the one k-point (¼, ¼, ¼). Each run begins with a rough one in PBEsol, which in a charged cell gives a BRMIX warning, as it starts from neutral atoms. Every run is a single point at a structure that r²SCAN relaxed in our DFT code, in a cell that a learned potential had quenched. A defect's structure is a minimum from a search about one site. It needn't be the lowest there, nor its charge the stable one. The cell has one defect for about 100 O, and a uniform background cancels any charge. Its O are matched to the perfect film's by the least movement, which also names any vacant site, and a distance from the defect is from the nearest of that site and its H. r²SCAN and LAK are meta-GGAs, and HSE06 is a screened hybrid. A shift is a core electron's binding energy, as XPS sees it, less its element's mean in the perfect cell. An initial-state shift has no hole, and is that of the depth of r²SCAN's 1s level, for the metals too. A shift with the hole comes from the cost in total energy of taking an electron from one atom's O 1s, In 3d, Ga 2p or Zn 2p shell and out of the cell, while the valence electrons relax, without spin, and the atoms and the other core electrons are held. That cost less the 1s level's depth is set against its mean over eight O, or two atoms of that metal, drawn at random from the perfect cell, and the difference is added to the initial-state shift. A defect's cell is aligned with the perfect one on the levels of the half of the atoms that lie furthest from the defect. The atoms described are any hydroxyl's O, the nearest metal to any H on metal and, where electrons are trapped, the nearby metal or pair of metals whose spheres gain most s electrons in r²SCAN. Beside an H, those must also match the metals that hold the electrons in our DFT code. If that leaves no O or no metal, the most changed one is added, which is that within 4 Å whose 1s level the defect moves most, up or down. In, Ga and Zn count as bonded to O within 2.65, 2.35 and 2.5 Å, and to H within 2.45, 2.2 and 2.25, and H to O within 1.3.", "film's_making": "The film is modelled by 7 cubic, periodic and stoichiometric cells of 156 atoms, with no surface and no hydrogen of their own. A learned potential cooled each from a melt, at 10 K/ps from 1,900 to 700 K, at no pressure. 1 more of this film's cells was dropped for beginning to crystallise. r²SCAN relaxed the cells to zero pressure, though a cube keeps a shear stress of about 1 GPa, and aged them: it put a vacancy (neutral, and +2) or a proton at each O, or a hydride beside each metal atom, relaxed, undid that and relaxed again, and kept any form that was over 0.04 eV lower with no O–O or metal–metal bond. A wider search can still find lower ones. A sputtered or ALD film isn't made so, and its structure may differ.", "known_errors": "An initial-state shift can have the wrong sign beside a defect: in our first 450 or so defects, r²SCAN's hole added 0.4 to 1.0 eV at a hydroxyl, and took 0.3 to 1.0 eV from a metal with trapped electrons, 0.2 ± 0.1 from a hydride's metal and 0.1 ± 0.2 from an O beside a vacancy. Beside a charged defect that was alone, with no free carriers, the shifts would be roughly 0.2 eV higher for each positive charge and lower for each negative one, which can be 100% of them, and that isn't added. The few drawn atoms leave the zero of the shifts with a hole unsure by about 0.04 eV, or 8% of a shift of 0.5 eV. In five defects' cells, a cutoff of 600 eV or four k-points moved r²SCAN's shifts by at most 0.01 eV, or 2% of their mean size. Between gases, such shifts were within about 5% of those of PySCF with all electrons, though each metal had only two or three gases. No larger cell was tried, and no second code has repeated a film.", "lab_check": "Against hydroxyls' measured O 1s shifts in eight crystalline hydroxides and oxyhydroxides, r²SCAN's were 14% (0.16 eV) off on average, mostly too small, which passes our bar of 25%. LAK's and HSE06's were 12% off. In amorphous InGaZnO₄, ZnGa₂O₄ and ZnAl₂O₄, seven separations of O 1s from a metal's line, less the same in that metal's own oxide, were 92% (0.23 eV) off in r²SCAN, which misses that bar, though the sources themselves scatter by 0.1 to 0.3 eV. The shifts of metal–metal bonds in GaSe and InSe had the right sign and were 33% too small, but are too few for a test. No shift at a vacancy or a hydride was checked.", "series": "XPS shifts: oxygen vacancies in amorphous In–Zn oxide (In:Zn = 1:2)", "cell": {"name": "cell 3, site 80", "atoms_with_no_defect": "In24 Zn48 O84", "side_Å": 12.44, "film's_density_g/cm³": 6.17}, "charge": "0", "metals_about_the_vacant_site_in_the_perfect_film": "Zn4", "atoms_within_4_Å_of_the_defect_or_described_below,_by_their_numbers_in_this_cell,_xyz_in_Å": "the vacant site: 0.00 0.00 0.00; Zn 32: 1.08 -0.42 0.85; Zn 71: -1.07 1.12 0.50; Zn 56: -0.79 -0.94 -1.18; Zn 41: 1.10 1.55 -1.35; O 143: 2.50 0.17 -0.62; O 114: 0.15 0.17 -2.66; O 87: -1.02 2.26 -1.25; O 97: -2.52 -1.55 -0.38; O 86: 1.59 0.75 2.44; O 154: 1.44 -2.23 1.60; Zn 62: 1.95 -0.78 -2.31; O 104: -0.80 2.65 1.72; O 120: 1.46 2.99 -0.01; Zn 50: 1.15 2.63 1.87; O 113: -3.01 1.43 0.87; O 100: -0.88 -2.38 -2.62; O 117: 2.01 -2.61 -1.62; Zn 26: -3.80 0.07 -0.28; Zn 64: -2.76 -2.33 1.42; Zn 45: -1.01 1.83 -3.27; Zn 70: 1.72 -3.51 0.15", "about_this_form": ["In r²SCAN this form's highest filled level lies 0.3 to 0.7 eV under the conduction edge. "], "atoms": [{"line": "O 1s of atom 114", "is": "the most changed O within 4 Å", "neighbours_(and_how_many_O_each_metal_has)": "Zn at 2.07 Å (3 O), Zn at 2.07 Å (4 O), Zn at 2.11 Å (5 O), Zn at 2.13 Å (5 O), Zn at 2.32 Å (5 O)", "from_the_defect_Å": 2.67, "in_the_perfect_film": "Zn at 2.05 Å (5 O), Zn at 2.08 Å (4 O), Zn at 2.09 Å (4 O), Zn at 2.11 Å (5 O), Zn at 2.36 Å (6 O)", "moved_from_there_Å": 0.22, "initial-state_shift_in_r²SCAN_eV": 0.17, "of_which_the_change_from_the_perfect_film_eV": 0.19, "shift_with_the_hole_eV": {"r²SCAN": -0.18, "LAK": -0.21, "HSE06": -0.23}}, {"line": "Zn 2p of atom 32", "is": "a metal with a share of the trapped electrons", "neighbours": "O at 1.99, 2.03 and 2.13 Å; nearest metal Zn at 2.67 Å", "from_the_defect_Å": 1.44, "in_the_perfect_film": "O at 1.93, 1.94, 2.01 and 2.06 Å; nearest metal Zn at 2.97 Å", "moved_from_there_Å": 0.53, "s_electrons_gained_in_r²SCAN": 0.05, "initial-state_shift_in_r²SCAN_eV": 0.72, "of_which_the_change_from_the_perfect_film_eV": 1.04, "shift_with_the_hole_eV": {"r²SCAN": 0.12, "LAK": 0.06, "HSE06": 0.09}}], "other_atoms_within_4_Å": {"columns": "the atom (and its neighbours), its distance from the defect in Å, its initial-state shift in r²SCAN, and the change in that from the perfect film, in eV", "rows": ["Zn 71 (3 O, was 4 O) 1.63 0.73 0.81", "Zn 56 (3 O, was 4 O) 1.70 0.88 0.80", "Zn 41 (5 O, was 6 O) 2.33 0.26 0.30", "O 143 (InZn3) 2.58 0.13 0.11", "O 87 (Zn5) 2.78 0.08 0.15", "O 97 (InZn3) 2.99 0.13 0.08", "O 86 (InZn3) 3.00 0.30 0.02", "O 154 (Zn4) 3.10 0.09 0.16", "Zn 62 (4 O) 3.12 0.12 -0.04", "O 104 (InZn3) 3.26 -0.44 0.06", "O 120 (InZn3) 3.33 -0.31 0.07", "Zn 50 (4 O) 3.42 -0.19 0.09", "O 113 (In2Zn2) 3.44 -0.11 -0.08", "O 100 (InZn3) 3.64 -0.05 0.06", "O 117 (Zn4) 3.66 0.09 -0.03", "Zn 26 (4 O) 3.81 0.03 0.00", "Zn 64 (4 O) 3.88 0.22 -0.01", "Zn 45 (5 O) 3.88 0.21 0.12", "Zn 70 (4 O) 3.91 -0.01 0.04"]}, "initial-state_shifts_in_r²SCAN_of_the_cell's_83_O": {"mean_change_from_the_perfect_film_of_the_11_within_4_Å_eV": 0.07, "greatest_eV": {"here": 0.67, "at_the_same_sites_in_the_perfect_film": 0.62}, "number_over_+0.8_eV": {"here": 0, "at_the_same_sites_in_the_perfect_film": 0}}, "mean_seconds_for_one_hole_on_16_vCPUs,_with_the_last_two_starting_from_r²SCAN's_orbitals": {"the start in PBEsol": 218, "r²SCAN": 404, "LAK": 376, "HSE06": 1928}, "run_times": ["r²SCAN ground state, with core levels and field gradients, in VASP, 2 runs (155 to 156 atoms): 456 to 632 s each on 16 vCPUs (AMD EPYC, Intel Xeon).", "single points with a core hole in r²SCAN, then LAK, then HSE06, in VASP, 2 runs (155 atoms): 2,884 to 2,972 s each on 16 vCPUs (AMD EPYC).", "LAK ground state, with core levels and field gradients, in VASP (155 atoms): 849 s on 16 vCPUs (AMD EPYC).", "HSE06 ground state, with core levels and field gradients, in VASP (155 atoms): 1,886 s on 16 vCPUs (AMD EPYC)."]}